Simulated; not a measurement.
{"formula": "Mg2NiAl3", "space_group": "P6_3/mmc", "property": "relaxed structure and formation energy", "method": {"name": "r²SCAN", "program": "dft", "known_error": "On alloys and other crystals with few anions or none in our tests, it missed measured formation enthalpies by 0.05 eV per atom and volumes by 1.5% on average. Its competing phases and elements may have used any of our builds. Put on one zero, their energies agreed within 0.13 meV per atom in nine of ten, but about one magnetic run in fifty ended in another state."}, "notes": ["A learned potential took the relaxation's first steps, and DFT finished it. No distortion of lower symmetry was looked for, except any that an order of spins or orbitals brings, so the crystal may be unstable against one.", "The hull is built from a list of measured and predicted phases of these elements, in the same method. Most of those were relaxed by a learned potential and then loosely by DFT, which in a few left the potential's cell as it was.", "In our tests the cohesive energies of 22 transition metals missed by 0.4 eV per atom on average, and a compound carries its elements' errors in proportion.", "The states at the Fermi level are averaged over about 0.1 eV.", "The formation energy is relative to hcp Mg, ferromagnetic fcc Ni and fcc Al.", "Our list of phases has no other structure of this formula, so none was compared."], "structure": {"cell": {"a": 5.248, "c": 8.128}, "sites": [["Mg", "4f", "1/3", "2/3", 0.0596], ["Ni", "2a", 0, 0, 0], ["Al", "6h", 0.8356, 0.6712, 0.25]], "relaxed_in": "r²SCAN", "before_relaxation": {"source": "a calculated one from the Alexandria database", "space_group": "P6_3/mmc", "cell": {"a": 5.308, "c": 8.13}, "sites": [["Mg", "4f", "1/3", "2/3", 0.061], ["Ni", "2a", 0, 0, 0], ["Al", "6h", 0.8348, 0.6696, 0.25]]}}, "values": {"formation_energy_eV_per_atom": -0.258, "energy_above_hull_meV_per_atom": 23, "cohesive_energy_eV_per_atom": 3.4, "band_gap_eV": 0.0, "states_at_fermi_level_per_eV_per_atom": 0.29, "unenhanced_sommerfeld_coefficient_mJ_per_K2_per_mol_of_atoms": 0.69, "density_g_per_cm3": 3.22, "volume_Å3_per_atom": 16.16, "magnetic_order": "none", "dimensions_of_bonding": 3, "is_polar": false, "nearest_neighbours_Å": {"Ni–Al": 2.52, "Mg–Al": 2.95}, "neighbours": {"Mg": "9 Al (3 at 2.95 and 6 at 3.05 Å), 3 Ni at 3.07 Å and 4 Mg (1 at 3.09 and 3 at 3.18 Å)", "Ni": "6 Al at 2.52 Å and 6 Mg at 3.07 Å [icosahedron]", "Al": "2 Ni at 2.52 Å, 4 Al (2 at 2.59 and 2 at 2.66 Å) and 6 Mg (2 at 2.95 and 4 at 3.05 Å) [icosahedron]"}, "lowest_mixture_of_other_formulas": [{"formula": "Mg6Ni7Al16", "space_group": "Fm-3m", "share_of_atoms": 0.691, "formation_energy_eV_per_atom": -0.399, "structure_is_by_analogy": true}, {"formula": "Mg3Al2", "space_group": "P4_132", "share_of_atoms": 0.298, "formation_energy_eV_per_atom": -0.018, "structure_is_from": "OQMD"}, {"formula": "Mg", "share_of_atoms": 0.012}], "energy_above_that_mixture_meV_per_atom": 23}, "notes_on_the_results": {"notes": ["The relaxed crystal is itself among the listed phases, one from Alexandria.", "No lower state came from starting with parallel or opposed spins."]}, "run_times": {"relaxation_and_ground_state": ["The learned potential PET-OMat, first guess at the structure, which DFT may not use (12 atoms): 11 s on 4 vCPUs (Intel Xeon).", "r²SCAN single point, 9 runs (12 atoms): from 6 s (245 k-points, light settings) to 14 s (245 k-points, spin-polarised, light settings) on 4 vCPUs (AMD EPYC), summing to 90 s.", "r²SCAN single point, 3 runs (24 atoms, spin-polarised, light settings): from 11 s (147 k-points) to 15 s (120 k-points) on 16 vCPUs, summing to 39 s.", "r²SCAN relaxation, 2 runs (12 atoms, 4 steps): 5 s (245 k-points) and 7 s (600 k-points) on 16 vCPUs (AMD EPYC).", "r²SCAN single point with band energies (12 atoms, 320 k-points, bands at 125 k-points): 8 s on 16 vCPUs (AMD EPYC).", "Together these used 22 vCPU-minutes."]}}